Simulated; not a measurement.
{"formula": "CaMgSi", "space_group": "Pnma", "property": "relaxed structure and ground state", "method": {"name": "BLYP", "program": "dft", "in_general": "The crystal is relaxed with density functional theory in a plane-wave PAW code, using BLYP, a GGA functional, with spin. DFT starts from a learned potential's guess (PET-MAD or PET-OMat) where that lies near the starting structure, and from the starting structure too where the guess goes far. A few collinear magnetic orders are tried wherever a moment survives, and the relaxation keeps the starting symmetry unless such an order lowers it. All this is at 0 K, for perfectly ordered crystals, without zero-point energy, spin–orbit coupling, a Hubbard U or long-range dispersion forces."}, "structure": {"cell": {"a": 7.555, "b": 4.456, "c": 8.393}, "sites": [["Ca", "4c", 0.0211, 0.25, 0.1786], ["Mg", "4c", 0.1425, 0.25, 0.5628], ["Si", "4c", 0.27, 0.25, 0.8847]], "relaxed_in": "BLYP", "starting_structure": "a measured one from the Crystallography Open Database", "before_relaxation": {"space_group": "Pnma", "cell": {"a": 7.475, "b": 4.427, "c": 8.315}, "sites": [["Ca", "4c", 0.0194, 0.25, 0.1808], ["Mg", "4c", 0.1442, 0.25, 0.5638], ["Si", "4c", 0.2707, 0.25, 0.8856]]}}, "values": {"volume_Å3_per_atom": 23.55, "density_g_per_cm3": 2.17, "formation_energy_eV_per_atom": -0.483, "band_gap_eV": 0.12, "least_direct_gap_eV": 0.17, "magnetic_order": "none"}, "measured": ["Measured at an unlisted temperature: a = 7.475 Å, b = 4.427 Å and c = 8.315 Å (Whalen et al., Chemistry of Materials, 2010; COD 4000954). The relaxed volume is 2.7% larger. In the measured cell, the relaxed fractional coordinates put every atom within 0.03 Å of its measured place."], "notes_on_the_results": {"notes": ["Relaxed CaMgSi: space group Pnma, 12 atoms in the primitive cell, 23.55 Å³ per atom, 2.17 g/cm³", "Neighbours: Ca has 5 Si (1 at 3.10, 2 at 3.18 and 2 at 3.23 Å), 6 Mg (3 at 3.35, 1 at 3.50 and 2 at 3.52 Å) and 2 Ca at 3.75 Å. Mg has 4 Si (2 at 2.76, 1 at 2.85 and 1 at 2.87 Å), 2 Mg at 3.27 Å and 6 Ca (3 at 3.35, 1 at 3.50 and 2 at 3.52 Å). Si has 4 Mg (2 at 2.76, 1 at 2.85 and 1 at 2.87 Å) and 5 Ca (1 at 3.10, 2 at 3.18 and 2 at 3.23 Å).", "Formation energy: −0.483 eV per atom, from fcc Ca (space group Fm-3m), hcp Mg (space group P6_3/mmc) and Si (space group Fd-3m).", "Magnetism: no moments survive from a start with parallel spins.", "Band gap (BLYP): 0.12 eV, indirect, from Γ to the zone-boundary point k = (0, 0.5, 0.5). The least direct gap is 0.17 eV, at Γ. Here k is in the reciprocal axes of the conventional cell."]}, "run_times": {"this_calculation": ["BLYP single point, 4 runs (12 atoms): from 6 s (45 k-points, spin-polarised) to 11 s (54 k-points, spin-polarised, light settings) on 4 vCPUs, summing to 33 s.", "BLYP relaxation (12 atoms, 144 k-points, 5 steps): 9 s on 16 vCPUs (Intel Xeon).", "BLYP single point with band energies (12 atoms, 90 k-points, bands at 114 k-points): 10 s on 16 vCPUs (Intel Xeon).", "BLYP single point with band energies, 3 runs (12 atoms, 90 k-points): from 13 s (bands at 5 k-points) to 22 s (bands at 25 k-points) on 4 vCPUs (Intel Xeon), summing to 52 s.", "Together these used 11 vCPU-minutes."]}}